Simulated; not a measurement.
{"formula": "AgBiP2Se6", "space_group": "R-3", "property": "relaxed structure and ground state", "method": {"name": "BEEF-vdW", "program": "VASP 6.6.1", "in_general": "The crystal is relaxed with density functional theory in VASP, a plane-wave PAW code, using BEEF-vdW, a nonlocal van der Waals functional that was trained on molecules, solids and surfaces, with spin. DFT starts from a learned potential's guess (PET-MAD or PET-OMat) where that lies near the starting structure, and from the starting structure too where the guess goes far. A few collinear magnetic orders are tried wherever a moment survives, and the relaxation keeps the starting symmetry unless such an order lowers it. All this is at 0 K, for perfectly ordered crystals, without zero-point energy, spin–orbit coupling or a Hubbard U. VASP gives the energies, forces and stresses, and our own optimiser moves the atoms and the cell, with the stress corrected for the finite cutoff.", "caveats": ["Spin–orbit coupling, which is left out, may narrow or close this gap. In our tests on 266 insulators with bismuth, pooled over methods from PBE and r²SCAN to hybrids and G₀W₀, it took 0.45 eV off the gap in the median, and up to 1.7."]}, "values": {"volume_Å3_per_atom": 29.12, "density_g_per_cm3": 4.86, "formation_energy_eV_per_atom": -0.193, "band_gap_eV": 1.36, "least_direct_gap_eV": 1.52, "magnetic_order": "none"}, "structure": {"cell": {"a": 6.823, "c": 43.332}, "sites": [["Ag", "6c", 0, 0, 0.0917], ["Bi", "6c", 0, 0, 0.4134], ["P", "6c", 0, 0, 0.224], ["P", "6c", 0, 0, 0.2769], ["Se", "18f", -0.0083, 0.3639, 0.6249], ["Se", "18f", 0.0157, 0.6486, 0.8744]], "relaxed_in": "BEEF-vdW", "starting_structure": "a measured one from the Crystallography Open Database", "before_relaxation": {"space_group": "R-3", "cell": {"a": 6.652, "c": 39.615}, "sites": [["Ag", "6c", 0, 0, 0.0944], ["Bi", "6c", 0, 0, 0.412], ["P", "6c", 0, 0, 0.2221], ["P", "6c", 0, 0, 0.279], ["Se", "18f", 0.0012, 0.3761, 0.6278], ["Se", "18f", 0.0098, 0.6437, 0.8712]]}}, "measured": ["Measured at an unlisted temperature: a = 6.652 Å and c = 39.615 Å (Gave et al., Inorganic Chemistry, 2005; COD 4327327). The relaxed volume is 15.1% larger. In the measured cell, the relaxed fractional coordinates put every atom within 0.14 Å of its measured place."], "notes_on_the_results": {"notes": ["Relaxed AgBiP₂Se₆: space group R-3, 20 atoms in the primitive cell, 29.12 Å³ per atom, 4.86 g/cm³", "Neighbours: Ag has 6 Se (3 at 2.86 and 3 at 3.09 Å) [AgSe₆ octahedron, angles 76 to 98°]. Bi has 6 Se at 3.01 Å [BiSe₆ octahedron, angles 82 to 96°]. P1 has 3 Se at 2.22 Å and 1 P at 2.29 Å. P2 has 3 Se at 2.21 Å and 1 P at 2.29 Å. Se1 has 1 P at 2.21 Å, 1 Bi at 3.01 Å and 1 Ag at 3.09 Å. Se2 has 1 P at 2.22 Å, 1 Ag at 2.86 Å and 1 Bi at 3.01 Å. The shortest Ag–Bi distance is 3.97 Å.", "The strongest bonds, judged by their lengths, form layers, and the shortest contact between those is Se–Se at 4.22 Å.", "DFT ends in this structure both from the starting structure and from a learned potential's guess.", "Formation energy: −0.193 eV per atom, from fcc Ag (space group Fm-3m), rhombohedral Bi (space group R-3m), black P (space group Cmce; measured enthalpies usually start from red P or else from white P, which lies higher) and trigonal Se (space group P3_121).", "Magnetism: no moments survive from a start with parallel spins.", "Band gap (BEEF-vdW): 1.36 eV, indirect, from a point near k = (0.18, 0.14, 0.33) to Γ. At their nearest, the two edges' k-points lie 0.30 Å⁻¹ apart. The least direct gap is 1.52 eV, at Γ. Spin–orbit coupling, which is left out, may narrow or close this gap. In our tests on 266 insulators with bismuth, pooled over methods from PBE and r²SCAN to hybrids and G₀W₀, it took 0.45 eV off the gap in the median, and up to 1.7. Here k is in the reciprocal axes of the conventional cell."]}, "run_times": {"this_calculation": ["VASP, BEEF-vdW single point, 2 runs (20 atoms, 16 k-points, spin-polarised, light settings): 62 to 73 s each on 32 vCPUs.", "The learned potential PET-OMat, finite-difference Hessian to precondition DFT's relaxation, 4 runs (20 atoms): 9 to 13 s each on 4 vCPUs (AMD EPYC), summing to 46 s.", "VASP, BEEF-vdW relaxation, 4 runs (20 atoms): from 2.1 min (16 k-points, 3 steps) to 8.9 min (16 k-points, 6 steps) on 32 vCPUs, summing to 19 min.", "VASP, BEEF-vdW single point with band energies (20 atoms, 25 k-points, bands at 77 k-points): 4.9 min on 32 vCPUs (AMD EPYC).", "Together these used 14 vCPU-hours."]}}